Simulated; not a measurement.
{"formula": "Ca2LaRh", "space_group": "Cmcm", "property": "electric field gradients and quadrupole couplings", "method": {"name": "r²SCAN", "program": "dft", "known_error": "In our tests on 74 crystals, 83 quadrupole couplings of various elements lay typically 10% from the measured ones, and within 25% four times in five, though small ones can be far off."}, "notes": ["The gradients are for atoms at rest. Vzz is the tensor's principal value of largest size. A coupling is the size of eQVzz/h, for the isotope's tabulated quadrupole moment Q (Stone, IAEA, INDC(NDS)-0833, 2021)."], "caution": "Some of these results are doubtful; see the notes after them.", "values": {"sites": {"Ca": {"Vzz_1e21_V_per_m2": 0.75, "asymmetry": 0.53, "isotope": "43Ca", "quadrupole_coupling_size_MHz": 0.745, "highest_NQR_line_MHz": 0.155}, "La": {"Vzz_1e21_V_per_m2": -2.84, "asymmetry": 0.42, "Vzz_axis": "along c", "isotope": "139La", "quadrupole_coupling_size_MHz": 14.1, "highest_NQR_line_MHz": 2.97}, "Rh": {"Vzz_1e21_V_per_m2": -13.4, "asymmetry": 0.42}}}, "structure": {"cell": {"a": 3.955, "b": 13.102, "c": 9.864}, "sites": [["Ca", "8f", 0, 0.1492, 0.0725], ["La", "4c", 0, 0.4102, 0.25], ["Rh", "4c", 0, 0.7742, 0.25]], "relaxed_in": "r²SCAN", "starting_structure": "a calculated one from the Alexandria database"}, "ground_state": {"method": "r²SCAN", "program": "dft", "energy_above_hull_meV_per_atom": 0, "magnetic_order": "none"}, "notes_on_the_results": {"notes": ["At Ca and Rh, a coarser mesh of k-points may change the gradient by up to a quarter, or by 0.04 × 10²¹ V/m² where it is small."]}, "run_times": {"this_property": ["r²SCAN single point with electric field gradients, 2 runs (8 atoms): 12 s (800 k-points) and 21 s (1,800 k-points) on 16 vCPUs (AMD EPYC)."]}}